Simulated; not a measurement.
{"formula": "Cu3BrCl3", "space_group": "P6_3/m", "property": "magnetic ground state among collinear orders", "method": {"name": "r²SCAN+rVV10", "program": "dft", "known_error": "On oxides and halides that come out as metals without a U in our tests, it told rightly whether a magnet has a net moment or is an antiferromagnet in 25 of 44, and gave moments to 32 of 38 that have no magnetic order. Its competing phases and elements may have used any of our builds. Put on one zero, their energies agreed within 0.13 meV per atom in nine of ten, but about one magnetic run in fifty ended in another state."}, "notes": ["The moments are spins alone, and a site's is that within a sphere whose radius is about 0.4 of its atom's shortest bond.", "r²SCAN binds monovalent Cu in halides too weakly against divalent Cu and the metal, by 0.3 to 0.5 eV for each Cu atom in our tests against measurement. So it makes the real CuCl, CuBr and CuI unstable, and halides with less Cu too stable.", "Without a U, r²SCAN+rVV10 can turn an insulating oxide or halide with moments into a metal.", "r²SCAN+rVV10 can give a metal moments that are too large, or that the real one lacks, and can choose the wrong order."], "caution": "Some of these results are doubtful; see the notes after them.", "structure": {"cell": {"a": 10.152, "c": 3.793}, "sites": [["Cu", "6h", 0.1621, 0.3965, 0.25], ["Br", "2c", "1/3", "2/3", 0.25], ["Cl", "6h", 0.324, 0.2996, 0.25]], "relaxed_in": "r²SCAN+rVV10", "starting_structure": "a calculated one from the Alexandria database"}, "values": {"magnetic_order": "ferromagnetic", "kind_of_order_is_decided_in_this_method": false, "net_moment_μB_per_formula_unit": 0.4, "magnetisation_T": 0.028, "site_moments_μB": {"Cu": 0.1}, "spin_polarisation_at_fermi_level_percent": -20}, "ground_state": {"method": "r²SCAN+rVV10", "program": "dft", "energy_above_hull_meV_per_atom": 39}, "notes_on_the_results": {"notes": ["The polarisation is averaged over about 0.1 eV, and is negative since it favours the minority spin.", "The magnetic order is undecided, since the lowest states are too close to rank with confidence. One of them has no moments, and the values are for another.", "No state is clearly lower than this one, of those found from seven collinear starts. With the full k-points, and relaxed only where that promised a gain, the best other state, which has no moments, lies 0.5 meV per Cu higher. One rougher run, whose opposed spins are slight within the atomic spheres, ended 0.2 meV per Cu above parallel spins, and isn't counted among the other states.", "It isn't a half-metal: the majority spin has a gap of 2.42 eV, but the Fermi level lies 0.21 eV below it."]}}